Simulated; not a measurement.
{"formula": "Sc4Ni3Zn", "space_group": "P4/mmm", "property": "Bader charges", "method": {"name": "r²SCAN, with Bader's analysis of the density", "program": "our DFT code", "known_error": "In our tests on over 100 crystals, our DFT code's and VASP's mean charges of an element differed by 0.01 e in the median, and by about 0.3 e at most, in perchlorates, where our DFT code's match a calculation with all the electrons."}, "notes": ["Sites are numbered by element in the order of the structure's list, and are given only where an element's atoms differ by 0.05 e or more.", "A Bader charge is not an oxidation state: in a salt it's usually smaller, and in an alloy it also counts how the atoms share the space.", "Our own script averages the atoms' charges, and gives any maximum of the density on a bond between two like atoms of a non-metal or metalloid to those atoms.", "Electrons between the atoms, as in an electride, count as an atom's unless the density has a maximum there."], "structure": {"cell": {"a": 4.491, "c": 6.452}, "sites": [["Sc", "4i", 0, 0.5, 0.2418], ["Ni", "1a", 0, 0, 0], ["Ni", "1b", 0, 0, 0.5], ["Ni", "1c", 0.5, 0.5, 0], ["Zn", "1d", 0.5, 0.5, 0.5]], "relaxed_in": "r²SCAN", "starting_structure": "a calculated one from the Alexandria database"}, "values": {"mean_charges_e": {"Sc": 1.48, "Ni": -1.57, "Zn": -1.21}, "charges_of_unlike_sites_e": {"Ni1": -1.53, "Ni2": -1.56, "Ni3": -1.62}, "mean_basin_volumes_Å3": {"Sc": 11.2, "Ni": 21.4, "Zn": 21.2}}, "ground_state": {"method": "r²SCAN", "program": "our DFT code", "energy_above_hull_meV_per_atom": 19, "magnetic_order": "none"}, "run_times": {"this_property": ["Our DFT code, r²SCAN single point with Bader charges (8 atoms, 640 k-points): 26 s on 4 vCPUs (AMD EPYC)."]}}